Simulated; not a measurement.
{"formula": "YAg2SbS4", "space_group": "P2/m", "property": "band gap under pressure", "method": {"name": "r²SCAN, from cells of slightly less and more volume with the shape and atoms relaxed, at 0 K", "program": "dft", "known_error": "In our tests of r²SCAN on nine mostly stiff crystals without moments, the gap's dE/d ln V was on average 1.0 eV from the measured one and its dE/dP 7 meV per GPa, though a soft crystal's error per GPa can be many times that."}, "notes": ["The slopes leave out spin–orbit coupling, which can change them.", "The remaining notes are on the crystal's structure and ground state.", "r²SCAN puts Cu's and Ag's filled d levels too high, so such a compound's gap is typically 0.6 to 1.1 eV too narrow, and can close."], "caution": "Some of these results are doubtful; see the notes after them.", "values": {"gap_slope_with_pressure_meV_per_GPa": -46.3, "gap_slope_with_log_volume_eV": 3.07, "least_direct_gap_slope_with_log_volume_eV": -0.03, "hydrostatic_bulk_modulus_GPa": 66.4}, "structure": {"cell": {"a": 6.645, "b": 3.972, "c": 6.937, "beta": 110.98}, "sites": [["Ag", "1a", 0, 0, 0], ["Ag", "1f", 0, 0.5, 0.5], ["Y", "1e", 0.5, 0.5, 0], ["Sb", "1g", 0.5, 0, 0.5], ["S", "2m", 0.259, 0, 0.7496], ["S", "2n", 0.2531, 0.5, 0.2466]], "relaxed_in": "r²SCAN", "starting_structure": "a calculated one from the Alexandria database"}, "ground_state": {"method": "r²SCAN", "program": "dft", "energy_above_hull_meV_per_atom": 53, "band_gap_eV": 0.5, "band_gap_with_spin_orbit_eV": 0.47, "magnetic_order": "none"}, "notes_on_the_results": {"notes": ["With 2% less and more volume (steps of 0.02 in ln V), and the shape and atoms relaxed, the pressure changes by +1.40 and −1.25 GPa, which is a bulk modulus of 66.4 GPa. Each 1% of volume changes a by 0.64%, b by 0.19% and c by 0.23%, and the angles too.", "The r²SCAN gap changes by −62 meV when squeezed and by +60 meV when stretched, so dE/d ln V is 3.07 eV and dE/dP is −46.3 meV per GPa.", "The least direct gap changes by −2 meV when squeezed and by −3 meV when stretched, so its dE/d ln V is −0.03 eV and its dE/dP is 0.5 meV per GPa. The two sides differ, so that slope is rough.", "A slope of under 1 eV in the volume is within the method's error, so even its sign is unsure."]}, "run_times": {"this_property": ["r²SCAN relaxation in a fixed cell, 9 runs (8 atoms, 240 k-points): from 6 s (1 step) to 17 s (3 steps) on 16 vCPUs, summing to 91 s.", "r²SCAN single point with band energies, 3 runs (8 atoms, bands at 62 k-points): from 18 s (140 k-points) to 29 s (120 k-points) on 4 vCPUs (Intel Xeon), summing to 76 s.", "Together these used 29 vCPU-minutes."]}}